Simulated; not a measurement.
{"formula": "Ba2Mg3F10", "space_group": "C2/m", "property": "large polarons", "method": {"name": "r²SCAN, by Fröhlich's model and Feynman's solution of it, from the band masses, the Born charges and the vibrations at Γ", "program": "dft", "known_error": "In our tests on six simple semiconductors and halides, the electrons' coupling lay within 20% of the value that follows from measurements in five (listed by Devreese, arXiv:cond-mat/0004497) and was half of it in CuCl (whose measured phonon we took from memory), and holes, edges of d or f bands and compounds of Pb, Bi or Po weren't tested."}, "notes": ["Masses are in electron masses, at the polar phonons' energy from each band edge, and α is the Fröhlich coupling. The model leaves out short-range forces, which can trap a carrier whatever its α.", "Here k is in the reciprocal vectors of the cell that is given.", "The remaining notes are on the crystal's structure and ground state.", "The gap of a halide in r²SCAN is typically 25 to 35% too narrow, by our tests."], "structure": {"cell": {"a": 18.487, "b": 5.931, "c": 7.783, "beta": 112}, "sites": [["Ba", "4i", 0.1143, 0, 0.7203], ["Ba", "4i", 0.2172, 0, 0.3154], ["Mg", "4g", 0, 0.2465, 0], ["Mg", "4i", 0.3227, 0, 0.984], ["Mg", "4i", 0.4262, 0, 0.5456], ["F", "4e", 0.25, 0.25, 0], ["F", "4h", 0, 0.2805, 0.5], ["F", "4i", 0.0168, 0, 0.1801], ["F", "4i", 0.2634, 0, 0.7195], ["F", "4i", 0.3664, 0, 0.2566], ["F", "4i", 0.4781, 0, 0.8179], ["F", "8j", 0.1107, 0.2473, 0.0263], ["F", "8j", 0.148, 0.262, 0.4736]], "relaxed_in": "r²SCAN", "starting_structure": "a calculated one from the Materials Project"}, "values": {"electron_frohlich_coupling": 4.61, "electron_polaron_binding_meV": 209, "electron_polaron_mass_m_e": 1.7, "hole_frohlich_coupling": null, "hole_polaron_binding_meV": null, "hole_polaron_mass_m_e": null, "mean_longitudinal_polar_phonon_meV": 42}, "ground_state": {"method": "r²SCAN", "program": "dft", "energy_above_hull_meV_per_atom": 0, "magnetic_order": "none"}, "notes_on_the_results": {"notes": ["ε∞ is 2.24 and ε₀ is 9.72, and 1/ε∞ − 1/ε₀, as a mean over directions, is 0.344. The longitudinal polar modes that screen most lie between 18 and 71 meV. One mean stands for them only roughly.", "Electrons, at Γ: the conductivity mass is 0.52, and α uses ⟨√m⟩² = 0.52. Summed over the polar modes, α is 4.61, and with a mean phonon of 42 meV the length √(ħ/2mω) is 13.2 Å. The polaron is bound by 209 meV, and its mass is 1.7.", "Holes, at the zone-boundary point k = (1, 0, −0.5): the conductivity mass is 5.1, and α uses ⟨√m⟩² = 5.8. Summed over the polar modes, α is 15.46, and with a mean phonon of 42 meV the length √(ħ/2mω) is 3.9 Å. The polaron is bound by 1190 meV, and its mass is 4900. The polaron's binding and mass are unsure, since so strongly coupled a carrier may well trap itself and hop, which a large polaron's model doesn't describe. None of these numbers for the holes counts as a value, since in r²SCAN another valley at the zone-boundary point k = (1, 0, 0), or a flat stretch of the band, lies within 0.05 eV of their edge, and the model leaves that out."]}, "run_times": {"this_property": ["r²SCAN DFPT Γ-point phonons, permittivity and Born charges with their ground state (30 atoms, 24 k-points, further k-points of its own for the field's response): 5 s on one H100 GPU.", "r²SCAN single point with band energies, 2 runs (30 atoms, 24 k-points, bands at 105 k-points): 22 to 25 s each on 16 vCPUs (AMD EPYC).", "r²SCAN single point with band energies, 3 runs (30 atoms, 24 k-points, bands at 5 k-points): 15 to 17 s each on 4 vCPUs (AMD EPYC), summing to 48 s.", "Together these used 16 vCPU-minutes and 5 s of an H100."]}}